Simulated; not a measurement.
{"formula": "Mg2IrCu", "space_group": "Fm-3m", "property": "Mössbauer parameters", "of": {"nucleus": "193Ir"}, "method": {"name": "r²SCAN", "program": "dft", "known_error": "These runs use's own PAW data, which differ from the ground state's."}, "notes": ["The parameters are for atoms at rest. Velocities are for the γ ray of 73 keV.", "The isomer shift is against Ir metal, from the density at the nucleus by a straight line that is fitted to the measured shifts of 7 sites. So few sites make the known error itself unsure, and five of them are complex ions, which we calculated in salts of our own choice.", "The values leave out spin–orbit coupling."], "values": {"sites": {"Ir": {"isomer_shift_mm_per_s": 0.75, "quadrupole_splitting_mm_per_s": 0}}}, "structure": {"cell": {"a": 6.189}, "sites": [["Mg", "8c", 0.25, 0.25, 0.25], ["Ir", "4a", 0, 0, 0], ["Cu", "4b", 0.5, 0.5, 0.5]], "relaxed_in": "r²SCAN", "starting_structure": "a calculated one from the Open Quantum Materials Database"}, "ground_state": {"method": "r²SCAN", "program": "dft", "energy_above_hull_meV_per_atom": 34, "magnetic_order": "none"}, "notes_on_the_results": {"notes": ["By Löwdin's projections in the DFT code, Ir's d orbitals hold 8.78 electrons. These counts move charge from anions to cations, so they compare only between sites with like neighbours, and to about 0.03 electron.", "The remaining notes are on the crystal's structure and ground state.", "The crystal's relaxation began in space group Pmmn with 8 atoms in the primitive cell, and ended within 0.03 Å of the higher symmetry of space group Fm-3m."]}, "run_times": {"this_property": ["r²SCAN single point with electric field gradients (4 atoms, 26×26×26 k-mesh): 1.8 min on 4 vCPUs (Intel Xeon).", "r²SCAN single point with electric field gradients on a coarser k-mesh as a check (4 atoms, 19×19×19 k-mesh): 35 s on 4 vCPUs (Intel Xeon).", "r²SCAN single point (4 atoms, 15×15×15 k-mesh): 34 s on 4 vCPUs (Intel Xeon).", "Together these used 12 vCPU-minutes."]}}